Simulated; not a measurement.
{"formula": "Sr3HfTi2O9", "space_group": "P-3m1", "property": "phonon spectrum", "method": {"name": "harmonic phonons by finite displacements in r²SCAN", "program": "Our DFT code for the forces and phonopy 4.13 for the interpolation, with our own scripts for the force constants and sums", "known_error": "In our tests of r²SCAN, 11 of 136 crystals with a measured structure had an imaginary mode, and in 7 crystals whose lowest mode was at 20i to 73i cm⁻¹, VASP's lay within 9 cm⁻¹ of it."}, "notes": ["The force constants are from frozen waves at 4 distinct wavevectors, on a superlattice that is at least 11 Å across.", "The LO–TO splitting is from Born charges and ε∞ found by perturbation theory in our DFT code with r²SCAN.", "The zone's boundary is listed only where a wave doubles the cell.", "The dispersion's lines are in the reciprocal axes of the conventional cell, and run from Γ up to the wave that doubles the primitive cell. A point with * is interpolated, which is least sure for the lowest branches, and can make a real mode imaginary. At ζ = 0 the longitudinal modes have their shift for that direction.", "A negative frequency is an imaginary one.", "The values leave out spin–orbit coupling.", "The remaining notes are on the crystal's structure and ground state.", "The gap in r²SCAN is typically 20 to 30% too narrow, by our tests."], "caution": "Some of these results are doubtful; see the notes after them.", "values": {"has_imaginary_modes": true, "most_imaginary_frequency_cm-1": -115, "most_imaginary_at": "A", "highest_frequency_cm-1": 864, "optical_frequencies_at_gamma_cm-1": [63, 63, 68, 68, 79, 88, 88, 95, 99, 99, 110, 110, 111, 111, 120, 156, 156, 163, 220, 220, 221, 276, 276, 295, 343, 357, 357, 406, 406, 406, 406, 446, 463, 496, 496, 546, 563, 563, 589, 589, 816, 861], "frequencies_at_zone_boundary_cm-1": {"A": [-115, -114, -114, 74, 74, 74, 74, 106, 108, 120, 120, 123, 123, 126, 144, 144, 156, 168, 206, 206, 206, 216, 236, 236, 295, 295, 300, 300, 355, 392, 392, 423, 424, 424, 455, 473, 497, 497, 565, 565, 587, 587, 772, 808, 864], "M": [-89, 82, 85, 86, 96, 97, 97, 97, 103, 107, 120, 129, 159, 160, 163, 177, 185, 189, 198, 230, 237, 241, 242, 289, 294, 297, 314, 324, 342, 344, 350, 424, 440, 451, 463, 487, 493, 495, 546, 556, 561, 593, 796, 808, 832], "L": [83, 84, 87, 90, 95, 97, 98, 99, 100, 111, 116, 118, 151, 159, 161, 175, 176, 177, 178, 186, 245, 255, 256, 289, 290, 291, 292, 323, 329, 362, 372, 377, 421, 451, 481, 496, 506, 515, 515, 553, 555, 596, 778, 804, 841]}, "dispersion_cm-1": {"(ζ, 0, 0)": {"ζ = 0": [0, 0, 0, 63, 68, 68, 79, 88, 88, 93, 95, 99, 107, 110, 110, 111, 120, 140, 156, 163, 220, 220, 221, 264, 276, 295, 343, 357, 357, 405, 405, 406, 406, 446, 449, 463, 496, 501, 546, 563, 589, 589, 771, 816, 861], "ζ = 1/4*": [-64, 57, 59, 91, 97, 98, 100, 104, 105, 110, 110, 115, 128, 135, 141, 145, 170, 172, 178, 194, 212, 227, 249, 257, 261, 273, 326, 337, 358, 377, 390, 421, 428, 442, 462, 481, 495, 495, 546, 560, 573, 591, 782, 813, 847], "ζ = 1/2": [-89, 82, 85, 86, 96, 97, 97, 97, 103, 107, 120, 129, 159, 160, 163, 177, 185, 189, 198, 230, 237, 241, 242, 289, 294, 297, 314, 324, 342, 344, 350, 424, 440, 451, 463, 487, 493, 495, 546, 556, 561, 593, 796, 808, 832]}, "(ζ, ζ, 0)": {"ζ = 0": [0, 0, 0, 63, 68, 68, 79, 88, 88, 93, 95, 99, 107, 110, 110, 111, 120, 140, 156, 163, 220, 220, 221, 264, 276, 295, 343, 357, 357, 405, 405, 406, 406, 446, 449, 463, 496, 501, 546, 563, 589, 589, 771, 816, 861], "ζ = 1/3*": [82, 82, 87, 87, 92, 97, 97, 98, 107, 109, 110, 110, 128, 128, 135, 219, 219, 219, 232, 232, 233, 259, 259, 271, 272, 298, 298, 319, 353, 353, 380, 397, 397, 466, 466, 491, 493, 517, 517, 563, 574, 574, 803, 803, 830], "ζ = 1/2": [-89, 82, 85, 86, 96, 97, 97, 97, 103, 107, 120, 129, 159, 160, 163, 177, 185, 189, 198, 230, 237, 241, 242, 289, 294, 297, 314, 324, 342, 344, 350, 424, 440, 451, 463, 487, 493, 495, 546, 556, 561, 593, 796, 808, 832]}, "(0, 0, ζ)": {"ζ = 0": [0, 0, 0, 63, 63, 68, 68, 88, 88, 95, 99, 99, 108, 110, 110, 111, 111, 141, 156, 156, 220, 220, 221, 275, 276, 276, 343, 357, 357, 405, 405, 406, 406, 424, 462, 463, 496, 496, 563, 563, 589, 589, 762, 823, 861], "ζ = 1/4*": [-90, -79, -79, 46, 46, 81, 87, 87, 101, 109, 109, 115, 117, 117, 136, 136, 139, 140, 178, 178, 216, 241, 241, 252, 260, 260, 347, 347, 350, 391, 391, 420, 420, 424, 455, 471, 496, 496, 564, 564, 588, 588, 766, 816, 863], "ζ = 1/2": [-115, -114, -114, 74, 74, 74, 74, 106, 108, 120, 120, 123, 123, 126, 144, 144, 156, 168, 206, 206, 206, 216, 236, 236, 295, 295, 300, 300, 355, 392, 392, 423, 424, 424, 455, 473, 497, 497, 565, 565, 587, 587, 772, 808, 864]}}, "density_of_states": {"bin_width_cm-1": 50, "percent_of_modes": [1, 13, 17, 9, 9, 8, 7, 5, 5, 9, 4, 7, 0, 0, 0, 2, 4, 1], "percent_imaginary": 1.7}, "mean_frequency_cm-1": null, "zero_point_energy_meV_per_atom": null, "vibrational_entropy_J_per_K_mol_atoms": null, "isochoric_heat_capacity_J_per_K_mol_atoms": null}, "structure": {"cell": {"a": 5.619, "c": 6.899}, "sites": [["Sr", "1a", 0, 0, 0], ["Sr", "2d", "1/3", "2/3", 0.3245], ["Hf", "1b", 0, 0, 0.5], ["Ti", "2d", "1/3", "2/3", 0.8375], ["O", "3e", 0.5, 0, 0], ["O", "6i", 0.171, 0.829, 0.674]], "relaxed_in": "r²SCAN", "starting_structure": "a calculated one from the Alexandria database"}, "ground_state": {"method": "r²SCAN", "program": "our DFT code", "energy_above_hull_meV_per_atom": 18, "magnetic_order": "none"}, "notes_on_the_results": {"notes": ["There are imaginary modes at 2 of the 4 wavevectors that were calculated. The lowest calculated mode is 115i cm⁻¹ at A. It has 100% of its kinetic energy on O, and moves the atoms mostly perpendicular to c. O moves furthest. So the crystal would distort at 0 K, unless zero-point motion prevents it. Heat can make such a structure stable, which harmonic phonons can't show.", "The optical frequencies at Γ are without the shift of the longitudinal modes, which takes none above the highest.", "The sums over the modes don't count as values, since they need every mode to be real. With every imaginary mode, which is 1.7% of all, taken as a real one of the same size, the sums over the zone give a mean frequency of 304 cm⁻¹, a zero-point energy of 56.5 meV per atom, and at 298 K an entropy of 24.4 and a heat capacity of 20.2 J/(K·mol of atoms). The lowest gap in the spectrum runs from 596 to 762 cm⁻¹."]}, "run_times": {"this_property": ["Our DFT code, r²SCAN single point (15 atoms, 144 k-points): 14 s on 4 vCPUs (AMD EPYC).", "Our DFT code, r²SCAN single point, 52 runs: from 11 s (15 atoms, 144 k-points) to 27 s (30 atoms, 72 k-points) on 16 vCPUs (AMD EPYC), summing to 18 min.", "Our DFT code, r²SCAN DFPT permittivity and Born charges with their ground state (15 atoms, 100 k-points, further k-points of its own for the field's response): 18 s on 16 vCPUs (AMD EPYC).", "phonopy, phonon spectrum and thermal properties from given force constants (15 atoms): 4 s on 4 vCPUs (AMD EPYC).", "phonopy, phonon density of states from given force constants (15 atoms): 3 s on 4 vCPUs (AMD EPYC).", "phonopy, phonon dispersion from given force constants (15 atoms): 2 s on 4 vCPUs (AMD EPYC).", "Together these used 4.8 vCPU-hours."]}}